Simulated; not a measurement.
{"formula": "Mg4TaPt5", "space_group": "P4/mmm", "property": "Bader charges", "method": {"name": "r²SCAN, with Bader's analysis of the density", "program": "our DFT code", "known_error": "In our tests on over 100 crystals, our DFT code's and VASP's mean charges of an element differed by 0.01 e in the median, and by about 0.3 e at most, in perchlorates, where our DFT code's match a calculation with all the electrons."}, "notes": ["Sites are numbered by element in the order of the structure's list, and are given only where an element's atoms differ by 0.05 e or more.", "A Bader charge is not an oxidation state: in a salt it's usually smaller, and in an alloy it also counts how the atoms share the space.", "Our own script averages the atoms' charges, and gives any maximum of the density on a bond between two like atoms of a non-metal or metalloid to those atoms.", "Electrons between the atoms, as in an electride, count as an atom's unless the density has a maximum there.", "The values leave out spin–orbit coupling."], "values": {"mean_charges_e": {"Mg": 1.62, "Ta": 1.34, "Pt": -1.56}, "charges_of_unlike_sites_e": {"Pt1": -1.61, "Pt2": -1.44, "Pt3": -1.66}, "mean_basin_volumes_Å3": {"Mg": 5.1, "Ta": 13.2, "Pt": 24.5}}, "structure": {"cell": {"a": 2.923, "c": 18.283}, "sites": [["Mg", "2g", 0, 0, 0.2071], ["Mg", "2g", 0, 0, 0.4021], ["Ta", "1a", 0, 0, 0], ["Pt", "1d", 0.5, 0.5, 0.5], ["Pt", "2h", 0.5, 0.5, 0.1033], ["Pt", "2h", 0.5, 0.5, 0.3041]], "relaxed_in": "r²SCAN", "starting_structure": "a calculated one from the Alexandria database"}, "ground_state": {"method": "r²SCAN", "program": "our DFT code", "energy_above_hull_meV_per_atom": 11, "magnetic_order": "none"}, "run_times": {"this_property": ["Our DFT code, r²SCAN single point with Bader charges (10 atoms, 576 k-points): 26 s on 4 vCPUs (AMD EPYC)."]}}